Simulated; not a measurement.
{"formula": "Fr4AmO4", "space_group": "C2/m", "property": "refractive index and optical absorption", "method": {"name": "r²SCAN+rVV10 by independent particles, moved to HSE06's gap, without excitons, local fields, phonons or spin–orbit coupling", "program": "dft", "known_error": "We have no test on magnets, and in our tests on 54 other crystals with direct gaps over 1.2 eV, it missed the refractive index measured below the gap by 3% on average."}, "notes": ["Spin–orbit coupling, which is left out, splits a partly filled f shell, and may change the gap and this spectrum markedly.", "The onsets share the error of HSE06's gap. We have no test on such magnets, and in our tests on four magnetic dioxides of actinides HSE06 missed the measured gap by 0.3 eV on average.", "The remaining notes are on the crystal's structure and ground state.", "Nearly all the compounds of Am and Fr from which the hull is built are copies of like elements' compounds, so a missing competing phase is likelier than usual.", "A partly filled 5f shell has several states in r²SCAN, and a calculation can end in one that is up to 0.1 eV per atom above the lowest, with another gap and another ranking of the magnetic orders. In our tests against measurement, r²SCAN bound trivalent americium too weakly, by about 0.8 eV for each Am atom, and tetravalent by 0.4. So it can make americium divalent where it really isn't.", "The ground state's moments on americium are the spins alone, without the orbital moments that spin–orbit coupling brings. In trivalent americium, the usual kind, the orbital moment cancels the spin, so americium may really have no moment.", "r²SCAN puts the filled 5f levels of americium too high and the empty ones too low, so the real gap may be much wider than r²SCAN's, as it was by 1.5 to 2 eV in our tests of three dioxides.", "r²SCAN+rVV10 can choose the wrong magnetic order, or give one to a crystal that really has none."], "caution": "Some of these results are doubtful; see the notes after them.", "values": {"refractive_index_at_long_wavelengths": 2.07, "electronic_permittivity": 4.3, "refractive_index_at_589_nm": 2.14, "refractive_index_at_589_nm_by_polarisation": {"along a": 2.02, "along b": 2.15, "perpendicular to the ab plane": 2.23}, "birefringence_at_long_wavelengths": 0.094, "birefringence_at_589_nm": 0.205, "abbe_number": null, "onset_of_direct_absorption_at_1_per_μm_eV": 1.77, "onset_above_band_gap_eV": 0.06, "onset_of_direct_absorption_at_10_per_μm_eV": 3.52, "direct_absorption_at_589_nm_per_μm": 1.6, "efficiency_of_an_ideal_solar_cell_0.5_μm_thick_by_direct_absorption_percent": 23.5}, "structure": {"cell": {"a": 13.921, "b": 3.796, "c": 10.24, "beta": 121.19}, "sites": [["Fr", "4i", 0.2079, 0, 0.8062], ["Fr", "4i", 0.4051, 0, 0.6187], ["Am", "2a", 0, 0, 0], ["O", "4i", 0.1452, 0, 0.2272], ["O", "4i", 0.4304, 0, 0.0634]], "relaxed_in": "r²SCAN+rVV10", "starting_structure": "a guess, made by putting other elements into another crystal's structure, with its cell estimated from like compounds, by learned potentials and a fit to DFT's volumes"}, "ground_state": {"method": "r²SCAN+rVV10", "program": "dft", "energy_above_hull_meV_per_atom": 0, "magnetic_order": "ferromagnetic", "kind_of_order_is_decided_in_this_method": false}, "notes_on_the_results": {"notes": ["Every transition is moved up by 1.12 eV, which makes the least direct gap 1.71 eV, as in HSE06. That is also its band gap.", "The transition across r²SCAN+rVV10's least direct gap, at Γ, is weak: its Kane energy 2|p|²/m is 0.28 eV, as a mean over polarisations. The first transition at that point whose mean Kane energy is 1 eV or more lies 2.21 eV higher.", "Some polarisation reaches 1 per μm at 1.71 eV, and at 2.34 eV all of them do, a spread of 0.63 eV. The first polarisation lies along b and the last at 43° from a, 90° apart. In between, the strongest absorption falls back to 1.5 per μm, at 2.24 eV.", "Up to 9 eV, the mean ε₂, smoothed by 0.1 eV, has 5 peaks, of which the lowest in energy and the most prominent are 0.40 at 2.0 eV, 1.6 at 3.6 eV, 4.9 at 5.7 eV and 3.2 at 7.8 eV.", "Light of 589 nm lies above the direct gap, so the index there is the real part of a complex one, which we haven't tested and which can change fast with the wavelength. The mean index doesn't rise from 656 nm to 486, where it is 2.20 and 2.18, so it has no Abbe number.", "Sunlight (AM1.5G) offers 22.3 mA/cm² above the band gap of 1.71 eV, of which a film 500 nm thick on a mirror, with no reflection at its front, absorbs 18.2. With only the radiative loss of a perfect absorber with that gap, a film's efficiency would be 23.5%. That is as uncertain as the absorption near the edge.", "The shift exceeds the gap that it corrects, so the strength of the absorption near the edge is uncertain. Where that absorption is strong, the index is uncertain too, even at long wavelengths. In a magnet one shift for all transitions is crude, and those within an ion's own shell, which colour many such crystals, are missing. With Am, spin–orbit coupling could lower the edge by anything from almost nothing to about 1.2 eV, and no value from this spectrum is corrected for that. If p, d or f levels of Am form a band edge, spin–orbit coupling mixes them, which can brighten a weak or forbidden transition, though not one that parity forbids, and can shrink the spread between polarisations. r²SCAN+rVV10 misplaces the f levels of Am, so the transitions from or to them are unreliable.", "The remaining notes are on the crystal's structure and ground state.", "The magnetic order is undecided, since the lowest states are too close to rank with confidence."]}, "run_times": {"this_property": ["HSE06 single point with band energies, 2 runs (9 atoms, 36 k-points, bands at 7 k-points, spin-polarised): 4.6 to 5.1 min each on 32 vCPUs (AMD EPYC).", "PBEsol+U single point, 2 runs (9 atoms, 16 k-points, spin-polarised): 7 to 12 s each on 4 vCPUs.", "PBEsol+U search for the lowest filling of the orbitals (9 atoms, 16 k-points, spin-polarised, light settings): 33 s on 4 vCPUs (Intel Xeon).", "r²SCAN+rVV10 single point with independent-particle optics, 2 runs (9 atoms, 240 k-points, spin-polarised): 1.7 min (1 k-point for the optics, 27 empty bands) and 6.6 min (55 empty bands, k·p interpolation between the k-points) on 16 vCPUs.", "Together these used 7.4 vCPU-hours."]}}